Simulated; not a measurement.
{"formula": "CsAs4O6Br", "space_group": "P6/mmm", "property": "Bader charges", "method": {"name": "r²SCAN+rVV10, with Bader's analysis of the density", "program": "our DFT code", "known_error": "In our tests on over 100 crystals, our DFT code's and VASP's mean charges of an element differed by 0.01 e in the median, and by about 0.3 e at most, in perchlorates, where our DFT code's match a calculation with all the electrons."}, "notes": ["A Bader charge is not an oxidation state: in a salt it's usually smaller, and in an alloy it also counts how the atoms share the space.", "Our own script averages the atoms' charges, and gives any maximum of the density on a bond between two like atoms of a non-metal or metalloid to those atoms.", "The remaining notes are on the crystal's structure and ground state.", "The gap in r²SCAN+rVV10 is typically 20 to 30% too narrow, by our tests."], "structure": {"cell": {"a": 5.274, "c": 9.454}, "sites": [["Cs", "1a", 0, 0, 0], ["As", "4h", "1/3", "2/3", 0.3052], ["O", "6i", 0.5, 0, 0.2023], ["Br", "1b", 0, 0, 0.5]], "relaxed_in": "r²SCAN+rVV10", "starting_structure": "a calculated one, made by putting other elements into a structure from the Materials Project or the Crystallography Open Database and relaxing it with the learned potential PET-OMat"}, "values": {"mean_charges_e": {"Cs": 0.91, "As": 1.76, "O": -1.21, "Br": -0.7}, "mean_basin_volumes_Å3": {"Cs": 35.0, "As": 15.7, "O": 15.4, "Br": 36.1}}, "ground_state": {"method": "r²SCAN+rVV10", "program": "our DFT code", "energy_above_hull_meV_per_atom": 0, "magnetic_order": "none"}, "run_times": {"this_property": ["Our DFT code, r²SCAN+rVV10 single point with Bader charges (12 atoms, 196 k-points): 14 s on 4 vCPUs (AMD EPYC)."]}}